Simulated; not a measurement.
{"formula": "InBr2", "space_group": "Pnna", "property": "electronic permittivity and Born charges", "method": {"name": "HSE06 perturbation theory, with the ions held, on the structure from r²SCAN+rVV10", "program": "dft", "known_error": "In our tests of HSE06 on 19 crystals without moments, the electronic permittivity was typically 2% from the measured one, and at worst 35% too low."}, "notes": ["The indices and the reflectance, at normal incidence, hold well below the gap and above the vibrations, and the polarisability is by Clausius and Mossotti's relation. A single permittivity is a mean over directions, and the single index and the reflectance follow from the mean electronic permittivity. The principal indices are listed lowest first, and the birefringence is their spread.", "Tensors have x along a and y in the plane of a and b, and a Born tensor is that of the atom at its site's listed position, with a row for each direction of the field. An element's sites are numbered in the structure's order.", "The structure's stability wasn't tested in HSE06.", "The remaining notes are on the crystal's structure and ground state.", "The gap of a halide in r²SCAN+rVV10 is typically 25 to 35% too narrow, by our tests."], "values": {"electronic_permittivity": 3.91, "refractive_index": 1.98, "principal_refractive_indices": [1.948, 1.952, 2.029], "birefringence": 0.08, "reflectance_below_the_gap": 0.108, "electronic_polarisability_Å3_per_formula_unit": 12.2, "electronic_permittivity_tensor": [[4.12, 0, 0], [0, 3.81, 0], [0, 0, 3.8]], "born_charges_e": [{"site": "In1", "mean": 2.78, "tensor": [[3.21, 0.26, 0], [0.22, 2.7, 0], [0, 0, 2.43]]}, {"site": "In2", "mean": 2.1, "tensor": [[2.39, 0, 0], [0, 2.0, 0.19], [0, 0.31, 1.91]]}, {"site": "Br1", "mean": -1.24, "tensor": [[-1.75, -0.17, -0.46], [-0.27, -1.21, -0.24], [-0.46, -0.18, -0.76]]}, {"site": "Br2", "mean": -1.2, "tensor": [[-1.05, 0.26, -0.31], [0.27, -1.14, -0.41], [-0.25, -0.4, -1.41]]}]}, "structure": {"cell": {"a": 7.909, "b": 10.144, "c": 10.335}, "sites": [["In", "4c", 0.25, 0, 0.1809], ["In", "4d", 0.6742, 0.25, 0.25], ["Br", "8e", 0.0031, 0.5498, 0.8218], ["Br", "8e", 0.1528, 0.6919, 0.4556]], "relaxed_in": "r²SCAN+rVV10", "starting_structure": "a calculated one from the Materials Project"}, "ground_state": {"method": "r²SCAN+rVV10", "program": "dft", "energy_above_hull_meV_per_atom": 29, "magnetic_order": "none"}, "run_times": {"this_property": ["HSE06 single point (24 atoms, 8 k-points): 41 s on 16 vCPUs (Intel Xeon).", "HSE06 DFPT permittivity and Born charges with their ground state (24 atoms, 8 k-points, further k-points of its own for the field's response): 2.9 min on 32 vCPUs (Intel Xeon).", "Together these used 1.7 vCPU-hours."]}}